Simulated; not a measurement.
{"formula": "NdCuS2", "space_group": "P2_1/c", "property": "point defect", "of": {"defect": "interstitial Cu"}, "method": {"name": "HSE06 supercell at one k-point, with the atoms held where r²SCAN left them after a search in PBEsol, and corrected for its size", "program": "VASP 6.6.1, with our DFT code for the band gap and the permittivities, and pydefect 0.10.1 for the correction"}, "notes": ["Charges from +3 to −1 were calculated, in a supercell of 48 atoms whose images lie 9.7 Å apart. There, at one mean-value k-point, away from Γ, VASP relaxed twelve defect structures with PBEsol, and then, with r²SCAN, the best at each charge that the defect held. A relaxation stops, often at its first step in the second functional, once it is predicted to gain under 4 meV more in the first or 8 meV in the second, and that gain is counted. One that runs out of steps may have up to 50 meV left. The size correction (after Kumagai and Oba) uses a static permittivity of 16.0 to 19.3 by axis.", "Where Cu has a partly filled d or f shell, its levels are less sure, since its structures and spins come from semilocal functionals, and a hybrid too can misplace such a shell.", "Only its likeliest places were calculated, so a lower one may have been missed. Only the nearest neighbours are listed, so longer bonds may be left out.", "The remaining notes are on the crystal's structure and ground state.", "Nd is calculated as trivalent, with its 4f electrons held in the core, so their moment and levels are left out. Its PAW file is pslibrary's, regenerated with an added f projector that was set by agreement with VASP.", "r²SCAN puts Cu's and Ag's filled d levels too high, so such a compound's gap is typically 0.6 to 1.1 eV too narrow, and can close."], "caution": "Some of these results are doubtful; see the notes after them.", "structure": {"cell": {"a": 6.522, "b": 7.19, "c": 6.863, "beta": 97.74}, "sites": [["Nd", "4e", 0.191, 0.0514, 0.3013], ["Cu", "4e", 0.4232, 0.6594, 0.4465], ["S", "4e", 0.0861, 0.7256, 0.4983], ["S", "4e", 0.4128, 0.1154, 0.7239]], "relaxed_in": "r²SCAN", "starting_structure": "a measured one from the Crystallography Open Database"}, "values": {"host_band_gap_eV": 2.07, "stable_charges": [1, 0, -1], "transition_levels": [{"charges": "+1/0", "above_valence_band_eV": 2.05, "below_conduction_band_eV": 0.02, "kind": "shallow donor"}, {"charges": "0/-1", "above_valence_band_eV": 2.06, "below_conduction_band_eV": 0.0}]}, "ground_state": {"method": "r²SCAN", "program": "our DFT code", "energy_above_hull_meV_per_atom": 0, "magnetic_order_without_4f_moments": "none"}, "notes_on_the_results": {"notes": ["VASP then ran HSE06 on three of the defect's structures and on the perfect cell, with the atoms held. Those are the states that were stable in r²SCAN or might become so, with any other spin that lay lowest in PBEsol but that neither of the two could hold, and the hybrid hasn't tested any other charge. The valence-band top is the perfect cell's highest level, moved by r²SCAN's step from its k-point to the true top, and the gap of 2.1 eV is HSE06's by our DFT code. The 4f electrons of Nd are held in the core, so any band edge, level or trapping that they would bring is left out.", "As the Fermi level rises through the gap, the defect's charge goes from +1 to 0, then −1. (+1/0) is shallow: no deeper state of its electron was found, and a hydrogen-like model with a calculated band mass of 0.45 free-electron masses binds it by roughly 0.019 eV. (0/−1) lies 2.06 eV above the valence-band top and 0.00 eV below the conduction-band bottom.", "Counting from the valence-band top, the study from r²SCAN's energies, in the same gap, has (+1/−1) at 2.01 eV.", "At a charge of +1, it has 3 S at 2.20 to 2.24 Å and 1 Cu at 2.46 Å, and one Cu atom has moved 1.3 Å away from it. At a charge of −1, it has 3 S at 2.24 to 2.43 Å and 2 Cu at 2.35 to 2.46 Å.", "A shallow level's depth isn't the hybrid's own, since the model takes its mass and permittivity from the study in r²SCAN. The level (0/−1) lies so near the conduction-band bottom that the charge −1 may not be stable.", "The remaining notes are on the crystal's structure and ground state.", "Learned potentials relaxed some other structures of this formula and put them higher, and DFT didn't calculate them, so one may still be lower."], "on_the_method": {"known_error": "This sort of defect wasn't checked systematically, but donors' levels deeper than 0.1 eV were 0.3 eV from measured ones on average, and anion vacancies' 0.5 eV."}}, "run_times": {"this_property": ["Our DFT code, r²SCAN single point (16 atoms, 36 k-points): 8 s on 4 vCPUs (AMD EPYC 9R45).", "Our DFT code, HSE06 single point with band energies (16 atoms, 54 k-points, bands at 1 k-point): 3.1 min on 16 vCPUs (AMD EPYC).", "Our DFT code, r²SCAN single point with band energies (16 atoms, 60 k-points, bands at 4 k-points): 22 s on 4 vCPUs (AMD EPYC).", "Our DFT code, r²SCAN DFPT Γ-point phonons, permittivity and Born charges with their ground state (16 atoms, 90 k-points, 384-point k-mesh for the field's response in a reduced basis): 13 min on 16 vCPUs (AMD EPYC).", "pydefect, finite-size charge corrections, 13 runs: 2 to 4 s each on 4 vCPUs (AMD EPYC), summing to 38 s.", "Its runs, timed or not, include those on the perfect crystal, and the semilocal search for the defect's structures."]}}